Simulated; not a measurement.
{"film": "amorphous In–Ga–Zn oxide (In:Ga:Zn = 1:3:6)", "defect": "one H in an oxygen vacancy", "method": "Plane-wave PAW DFT in VASP 6.6.1, with the potentials In_d, Ga_d_GW, Zn, O and H, at 450 eV, in a periodic amorphous cell of about 72 metal atoms, made self-consistent at the one k-point (¼, ¼, ¼). Each run begins with a rough one in PBEsol, which in a charged cell gives a BRMIX warning, as it starts from neutral atoms. Every run is a single point at a structure that r²SCAN relaxed in our DFT code, in a cell that a learned potential had quenched. A defect's structure is a minimum from a search about one site. It needn't be the lowest there, nor its charge the stable one. The cell has one defect for about 100 O, and a uniform background cancels any charge. Its O are matched to the perfect film's by the least movement, which also names any vacant site, and a distance from the defect is from the nearest of that site and its H. r²SCAN and LAK are meta-GGAs, and HSE06 is a screened hybrid. A hyperfine coupling, as ESR or ENDOR sees it, is between the cell's one unpaired electron and a nucleus, with the atoms at rest, scalar relativity and no spin–orbit coupling. It has an isotropic (Fermi contact) part and a dipolar one, and its principal values include both. The core's polarisation is included for O, and left out for the metals. The nuclear g-factors are 5.586 for ¹H, −0.758 for ¹⁷O, 1.231 for ¹¹⁵In, 1.344 for ⁶⁹Ga and 0.350 for ⁶⁷Zn, from PySCF's table. An atom's spin is that within its own sphere, so the atoms' spins add up to less than one, and H's small sphere holds only about 37% of a neutral H atom's. The spread is the share of the atoms over which the spin lies, by the participation ratio of their spins' sizes. The pattern's standard deviation is that in field of all the ESR lines together, resolved splittings included, from the couplings of all the cell's In, Ga and H, taken as those isotopes, over all directions, at a g of 2 and in a much greater field. It isn't one line's width, and where one nucleus gives most of it, ESR may see separate lines. In, Ga and Zn count as bonded to O within 2.65, 2.35 and 2.5 Å, and to H within 2.45, 2.2 and 2.25, and H to O within 1.3.", "film's_making": "The film is modelled by 8 cubic, periodic and stoichiometric cells of 154 atoms, with no surface and no hydrogen of their own. A learned potential cooled each from a melt, at 10 K/ps from 1,900 to 700 K, at no pressure. r²SCAN relaxed the cells to zero pressure, though a cube keeps a shear stress of about 1 GPa, and aged them: it put a vacancy (neutral, and +2) or a proton at each O, or a hydride beside each metal atom, relaxed, undid that and relaxed again, and kept any form that was over 0.04 eV lower with no O–O or metal–metal bond. A wider search can still find lower ones. A sputtered or ALD film isn't made so, and its structure may differ.", "known_errors": "Such a form is almost never the stable one, and many sites have none. Of about 2,100, 99% lay over the mean of the two neighbouring charges in HSE06, and a neutral H atom by 1.7 to 3.2 eV. In eight small radicals in r²SCAN, each element's largest principal values were on average within 3% of those of PySCF with all electrons. In another, whose spin lies in a p orbital of O, r²SCAN's isotropic part there was 50% too large, and HSE06's 4%. At a Zn with spin in its d shell, the core's term that is left out can exceed the isotropic coupling. In six defects' cells in r²SCAN, four k-points moved the largest isotropic coupling by at most 3%, though in three the gap closed, so a larger cell, which wasn't tried, might not hold the electron so. LAK's and HSE06's values are at r²SCAN's structure, and would differ at their own. No second code has repeated a film.", "lab_check": "Against the largest principal values at ten nuclei, of interstitial Zn in ZnSe, H in CaF₂, muonium in MgO and the radicals ZnH, GaO and InO, HSE06's median miss was 5%, with eight within 30%, which passes our bars of 15% and three quarters. r²SCAN's was 5%, and LAK's 6%. But the only Ga and In among them, in GaO and InO, were 46 and 68% too small in HSE06, 30 and 44% in r²SCAN, and 10 and 12% in LAK. We found no measured coupling of a vacancy, or in a film.", "series": "Hyperfine couplings: single H atoms in oxygen vacancies in amorphous In–Ga–Zn oxide (In:Ga:Zn = 1:3:6)", "cell": {"name": "cell 3, site 127", "atoms_with_no_defect": "In7 Ga21 Zn42 O84", "side_Å": 12.53, "film's_density_g/cm³": 5.44}, "charge": "0", "hydrogen_is": "H on metal", "metals_about_the_vacant_site_in_the_perfect_film": "InZn2", "atoms_within_4_Å_of_the_defect_or_described_below,_by_their_numbers_in_this_cell,_xyz_in_Å": "the vacant site: -0.39 0.08 -0.16; H 153: 0.00 0.00 0.00; In 2: 1.32 -0.75 0.88; Zn 65: 0.15 1.44 -1.24; O 90: -1.93 0.82 -1.03; Zn 53: -2.59 0.89 0.76; O 136: 1.52 -2.14 -0.89; Zn 48: -2.50 -0.94 -1.71; O 151: 0.74 2.73 0.10; O 139: 0.33 1.20 2.64; O 93: 1.62 0.53 -2.41; Zn 61: 0.73 -1.27 -2.57; O 82: -2.29 -0.44 2.15; O 96: 3.02 0.37 0.20; O 150: -0.17 -2.66 1.56; Zn 28: -1.96 -2.23 1.35; Ga 20: -0.19 2.71 1.67; O 146: -1.08 -1.79 -2.74; O 72: -2.05 2.57 1.60; O 128: -2.76 -2.52 -0.52; O 87: -0.65 2.65 -2.60; Zn 43: 0.43 -3.55 -0.16; O 81: 2.29 -1.37 2.55; Zn 50: -0.99 0.16 3.58; Ga 18: 3.42 0.23 -1.57; In 1: -2.71 2.65 -1.94; Zn 38: -4.99 0.89 -1.23; In 0: 6.22 -1.52 -2.29; O 108: -5.52 2.35 -2.43", "about_this_form": ["A wider search in r²SCAN has since found a lower form at this site and charge.", "In r²SCAN this form's highest filled level lies over the conduction edge or within 0.3 eV of it, so in a larger cell the band may take its electrons."], "electrons": "one more than O²⁻, OH⁻, H⁻ and H₂ need", "spin's_spread": {"r²SCAN": 0.073, "LAK": 0.068, "HSE06": 0.059}, "atom_with_the_most_spin_in_its_sphere": {"r²SCAN": "Zn 38", "LAK": "Zn 38", "HSE06": "Zn 38"}, "nuclei,_which_are_any_H_and_the_atoms_with_the_most_spin_or_contact_density": [{"nucleus": "¹H of atom 153", "neighbours_(and_how_many_O_each_metal_has)": "In at 1.76 Å (4 O), Zn at 1.91 Å (4 O); nearest O at 2.34 and 2.77 Å", "spin_in_s,_p_and_d": {"r²SCAN": "0.003 0.000 0.000", "LAK": "0.002 0.000 0.000", "HSE06": "0.002 0.000 0.000"}, "isotropic_coupling_MHz": {"r²SCAN": 10.1, "LAK": 8.4, "HSE06": 6.7}, "principal_values_MHz": {"r²SCAN": [8.6, 9.2, 12.5], "LAK": [6.8, 7.4, 10.8], "HSE06": [5.2, 5.7, 9.3]}}, {"nucleus": "⁶⁷Zn of atom 38", "neighbours": "O at 1.94, 1.96 and 2.10 Å; nearest metal In at 2.94 Å", "from_the_defect_Å": 4.8, "in_the_perfect_film": "O at 1.92, 1.95, 1.98 and 2.12 Å; nearest metal In at 2.86 Å", "moved_from_there_Å": 0.19, "spin_in_s,_p_and_d": {"r²SCAN": "0.070 0.051 -0.002", "LAK": "0.076 0.056 -0.005", "HSE06": "0.074 0.053 -0.001"}, "isotropic_coupling_MHz": {"r²SCAN": 324, "LAK": 334, "HSE06": 330}, "principal_values_MHz": {"r²SCAN": [314, 316, 341], "LAK": [324, 325, 354], "HSE06": [320, 321, 348]}}, {"nucleus": "¹⁷O of atom 90", "neighbours_(and_how_many_O_each_metal_has)": "Zn at 1.91 Å (3 O), Zn at 1.97 Å (4 O), Zn at 2.17 Å (4 O), In at 2.18 Å (5 O)", "from_the_defect_Å": 1.92, "in_the_perfect_film": "Zn at 1.93 Å (4 O), Zn at 1.95 Å (4 O), Zn at 2.01 Å (4 O), In at 2.14 Å (5 O)", "moved_from_there_Å": 1.2, "spin_in_s,_p_and_d": {"r²SCAN": "0.009 0.075 0.000", "LAK": "0.009 0.080 0.000", "HSE06": "0.010 0.074 0.000"}, "isotropic_coupling_MHz": {"r²SCAN": -79, "LAK": -82, "HSE06": -88}, "principal_values_MHz": {"r²SCAN": [-64, -64, -109], "LAK": [-67, -67, -111], "HSE06": [-72, -73, -119]}}, {"nucleus": "⁶⁷Zn of atom 53", "neighbours": "O at 1.91, 1.94 and 1.95 Å; nearest metal Ga at 3.03 Å", "from_the_defect_Å": 2.52, "in_the_perfect_film": "O at 1.93, 1.95, 1.96 and 1.97 Å; nearest metal Ga at 2.92 Å", "moved_from_there_Å": 0.6, "spin_in_s,_p_and_d": {"r²SCAN": "0.027 0.026 0.008", "LAK": "0.025 0.027 0.009", "HSE06": "0.030 0.028 0.007"}, "isotropic_coupling_MHz": {"r²SCAN": 124, "LAK": 111, "HSE06": 131}, "principal_values_MHz": {"r²SCAN": [117, 119, 135], "LAK": [103, 105, 124], "HSE06": [124, 126, 143]}}, {"nucleus": "¹⁷O of atom 108", "neighbours_(and_how_many_O_each_metal_has)": "Zn at 1.96 Å (3 O), Zn at 1.99 Å (4 O), Zn at 2.03 Å (4 O), Zn at 2.28 Å (5 O)", "from_the_defect_Å": 6.05, "in_the_perfect_film": "Zn at 1.98 Å (4 O), Zn at 1.98 Å (4 O), Zn at 2.03 Å (4 O), Zn at 2.35 Å (5 O)", "moved_from_there_Å": 0.05, "spin_in_s,_p_and_d": {"r²SCAN": "0.005 0.031 0.000", "LAK": "0.005 0.034 0.000", "HSE06": "0.005 0.030 0.000"}, "isotropic_coupling_MHz": {"r²SCAN": -45.6, "LAK": -45.3, "HSE06": -46.6}, "principal_values_MHz": {"r²SCAN": [-39.3, -39.6, -57.8], "LAK": [-39.0, -39.2, -57.6], "HSE06": [-40.0, -40.5, -59.2]}}, {"nucleus": "¹¹⁵In of atom 1", "neighbours": "O at 2.08, 2.14, 2.16, 2.18 and 2.19 Å; nearest metal Zn at 2.93 Å", "from_the_defect_Å": 3.89, "in_the_perfect_film": "O at 2.06, 2.12, 2.14, 2.14 and 2.21 Å; nearest metal Zn at 2.90 Å", "moved_from_there_Å": 0.16, "spin_in_s,_p_and_d": {"r²SCAN": "0.004 0.002 0.003", "LAK": "0.003 0.002 0.003", "HSE06": "0.006 0.003 0.003"}, "isotropic_coupling_MHz": {"r²SCAN": 132, "LAK": 81, "HSE06": 165}, "principal_values_MHz": {"r²SCAN": [125, 127, 145], "LAK": [73, 74, 95], "HSE06": [157, 158, 181]}}, {"nucleus": "¹¹⁵In of atom 0", "neighbours": "O at 2.06, 2.08, 2.08, 2.18 and 2.22 Å; nearest metal Zn at 2.94 Å", "from_the_defect_Å": 6.5, "in_the_perfect_film": "O at 2.05, 2.09, 2.10, 2.13 and 2.19 Å; nearest metal Zn at 2.86 Å", "moved_from_there_Å": 0.1, "spin_in_s,_p_and_d": {"r²SCAN": "0.004 0.000 0.000", "LAK": "0.003 0.000 0.000", "HSE06": "0.004 0.000 0.000"}, "isotropic_coupling_MHz": {"r²SCAN": 118, "LAK": 87, "HSE06": 103}, "principal_values_MHz": {"r²SCAN": [118, 118, 120], "LAK": [87, 87, 88], "HSE06": [102, 102, 104]}}], "ESR_pattern's_standard_deviation_mT": {"whole": {"r²SCAN": 21.2, "LAK": 15.2, "HSE06": 22.1}, "without_the_nucleus_that_adds_most": {"r²SCAN": 16.3, "LAK": 12.2, "HSE06": 14.1}}, "run_times": ["r²SCAN single point with spin, and hyperfine couplings, in VASP (154 atoms): 1,316 s on 16 vCPUs (Intel Xeon).", "LAK single point with spin, and hyperfine couplings, in VASP (154 atoms): 1,674 s on 16 vCPUs (AMD EPYC).", "HSE06 single point with spin, and hyperfine couplings, in VASP (154 atoms): 2,296 s on 32 vCPUs (AMD EPYC)."]}